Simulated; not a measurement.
{"fragment": "Hacac", "formula": "C5H8O2", "abbreviations": {"Hacac": "acetylacetone (enol), C5H8O2"}, "face": "RuAl(100)", "about": "Part of a network of reactions for the thermal atomic layer deposition of RuAl on itself. The slab was cut from the crystal at rev-vdW-DF2's lattice (a = 2.993 Å), and is 8.8 Å thick, with its lowest 57% of atoms held and Al outermost. In rev-vdW-DF2 it had the lowest surface energy of 8 endings of 5 low-index faces that aren't polar, each in its smallest cell, at chemical potentials midway between those of the film's equilibria with its two neighbouring solids. In rev-vdW-DF2's tests of this slab with Cl, CO and an adatom, a finer k-mesh than the energies' moved an energy of adsorption by up to 0.02 eV (0.9%), a wider cell (where the site was the same) by 0.02 eV (0.9%), and more held layers by 0.02 eV (1.2%), where the percentages are of those energies' mean size.", "method": "Plane-wave PAW DFT. rev-vdW-DF2 made the structures and vibrations, from starts that learned potentials proposed, and r²SCAN+rVV10, optB88-vdW and RPBE are single points on those structures. optB88-vdW is close kin to rev-vdW-DF2, so their agreement shows little, and RPBE has no dispersion, so it binds large fragments too weakly. A star marks what is adsorbed. Each fragment is alone in its cell on a clean face, where a film that grows is crowded and rough. Energies are electronic, with no zero-point energy unless they say so. The slab is Al48Ru36, with its lowest 48 atoms held, in a cell of 1.07 nm² by 27.5 Å, with a dipole correction. Its k-mesh is 2×2 shifted for structures and 3×3 for energies, which are extrapolated from a Gaussian smearing of 0.2 eV. Each energy had a search for lower electronic states. rev-vdW-DF2's also tested for a magnet, and the other methods have spin only where it found one. Free molecules and solids were relaxed in rev-vdW-DF2 too, in cells and meshes of their own, and each method has one cutoff for them and the slab. Atoms count as bonded within 1.22 times the sum of their covalent radii plus 0.1 Å, and hollows of different stacking aren't told apart. Wavenumbers are with the slab held still, so by the reduced mass the stretch of a bond to one of its atoms is too low, by up to about half where that atom is much the lighter.", "search": "The learned potential PET-MAD relaxed 112 starts, which were made by docking it at random sites. It then tried 96 changes to the lowest. Another learned potential relaxed 144 more starts. DFT relaxed 2 of the proposed structures.", "known_errors": ["Against 9 binding energies of H, O and small molecules on Ru, Rh and Ir, derived from measurements, the mean absolute error was 0.33 eV (29% of the mean size) in rev-vdW-DF2, 0.49 (43%) in r²SCAN+rVV10, 0.33 (29%) in optB88-vdW and 0.29 (25%) in RPBE. In rev-vdW-DF2, all of them were too strong. RPBE's error is mostly that of NH₃ and two alkanes, which it binds too weakly or not at all. In rev-vdW-DF2, 7 differences between them of over 0.2 eV (0.61 on average) were 25% off, and 100% had the right sign. So rev-vdW-DF2 missed our pass mark (0.2 eV and 25%, with differences under 50% off and 85% right in sign). Trends between faces are barely tested. No measured case had a halogen, a precursor or a large ligand, or was on Mo or a compound.", "A random 75 early fragments were searched again, about three times as hard and from another seed. In rev-vdW-DF2 that found a state over 0.1 eV lower (3% of a mean formation energy) in 6 of them, by at most 0.8 eV. The larger ones among them had had about 50 to 65 starts on PET-MAD, where later ones have 112."], "first_starts_that_became_something_else_on_PET-MAD": {"cyclo[C(CH3)(O)C(CH3)CH]* + OH*": 1, "CH3CCHC(CH3)O* + OH*": 1}, "adsorption_energy_eV": {"reaction": "Hacac(g) → Hacac*", "rev-vdW-DF2": -2.61, "r²SCAN+rVV10": -2.64, "optB88-vdW": -2.78, "RPBE": -1.34, "range": "1.44 eV, 61% of their mean size (0.17 eV without RPBE)", "signs": "agree"}, "formation_energy_eV": {"reaction": "5 CH4(g) + 2 H2O(g) → Hacac* + 8 H2(g)", "rev-vdW-DF2": 2.68, "r²SCAN+rVV10": 3.38, "optB88-vdW": 2.44, "RPBE": 4.78, "range": "2.34 eV, 70% of their mean size (0.94 eV without RPBE)", "signs": "agree"}, "desorption": {"about": "Whole, by detailed balance with an ideal gas, assuming that every collision sticks with no barrier, on 15 sites a nm². It may react sooner. The adsorbate's atoms vibrate harmonically on a rigid slab, with imaginary modes and those under 50 cm⁻¹ raised to that, which understates the entropy of what is loosely bound.", "°C": [200, 300, 400], "rev-vdW-DF2_zero_point_change_on_adsorbing_eV": 0.02, "free_energy_of_adsorption_at_10_Pa_eV": {"rev-vdW-DF2": [-1.09, -0.78, -0.47], "r²SCAN+rVV10": [-1.12, -0.81, -0.5], "optB88-vdW": [-1.26, -0.94, -0.63], "RPBE": [0.19, 0.5, 0.81]}, "log10_rate_constant_per_s": {"rev-vdW-DF2": [-7.7, -3.0, 0.3], "r²SCAN+rVV10": [-8.0, -3.2, 0.1], "optB88-vdW": [-9.5, -4.4, -0.9], "RPBE": [5.9, 8.3, 9.9], "range": [15.4, 12.7, 10.8], "range_without_RPBE": [1.8, 1.4, 1.2]}}, "in_rev-vdW-DF2": {"bonded": "O to 1 Al (×2); C to 1 Al", "bonds_to_the_slab_Å": {"O6–Al(s)": [1.87], "C9–Al(s)": [2.11], "O14–Al(s)": [1.95]}, "own_bonds_Å": {"C1–C5": 1.5, "C5–O6": 1.36, "C5–C7": 1.37, "C7–C9": 1.49, "C9–C10": 1.52, "C9–O14": 1.53}, "bader_charge_e": -1.73, "bader_charges_e": {"C1": 0.02, "C5": 0.48, "O6": -1.34, "C7": -0.16, "C9": -0.16, "C10": 0.04, "O14": -1.22}, "work_function_eV": {"clean": 3.36, "with_it": 3.37}, "largest_move_of_a_slab_atom_Å": 0.18, "wavenumbers_cm-1": "86 90 129 156 189 199 234 245 260 309 352 388 411 451 504 568 662 690 803 835 886 918 988 1002 1005 1061 1133 1162 1296 1344 1346 1406 1409 1422 1429 1438 1554 2903 2905 2961 2962 2964 2993 3025 3059", "structure_Å": "C1 0.00 0.00 3.16; H2 -0.55 -0.90 3.46; H3 0.83 -0.29 2.49; H4 0.45 0.46 4.05; C5 -0.89 1.01 2.49; O6 -0.24 2.11 2.01; C7 -2.26 0.91 2.48; H8 -2.68 0.02 2.95; C9 -3.26 1.93 2.08; C10 -4.33 2.13 3.14; H11 -3.90 2.45 4.11; H12 -4.88 1.19 3.29; H13 -5.05 2.90 2.82; O14 -2.55 3.28 1.95; H15 -1.58 3.08 2.16; Al(s) 0.07 2.25 0.17; Al(s) -3.99 1.48 0.16; Al(s) -2.45 3.89 0.10"}, "doubts": ["Some of these results are doubtful; see the notes after them."], "notes_on_the_results": {"doubts": ["In DFT 1 of its 2 starts didn't stay whole, and the lowest of those became CH3CCHC(CH3)O* + OH*, so this minimum may be a high and short-lived one, whose energy is no guide to how strongly the face binds it."]}, "run_times": ["a search for a fragment's poses with the learned potential PET-MAD (99 atoms): 1,092 s on 16 vCPUs (AMD EPYC).", "relaxations with a learned potential, and not DFT (99 atoms): 25 s on one shared H100.", "rev-vdW-DF2 relaxation of a slab, 3 runs (84 to 99 atoms): 28 to 431 s each on 16 vCPUs (AMD EPYC, Intel Xeon).", "rev-vdW-DF2 single point on a slab, with a search for lower electronic states, 3 runs (84 to 99 atoms): 16 to 350 s each on 16 vCPUs (AMD EPYC).", "r²SCAN+rVV10 single point on a slab, with a search for lower electronic states, 2 runs (84 to 99 atoms): 105 to 185 s each on 16 vCPUs (AMD EPYC).", "optB88-vdW single point on a slab, with a search for lower electronic states, 2 runs (84 to 99 atoms): 30 to 95 s each on 16 vCPUs (AMD EPYC).", "RPBE single point on a slab, with a search for lower electronic states, 2 runs (84 to 99 atoms): 25 to 42 s each on 16 vCPUs (AMD EPYC).", "rev-vdW-DF2 force constants of an adsorbate by finite differences in the DFT code, 3 runs (99 atoms): 488 to 815 s each on 16 vCPUs (AMD EPYC)."]}